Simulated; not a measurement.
{"formula": "Mg6Pd2Au", "space_group": "P4_2/mnm", "property": "Bader charges", "method": {"name": "r²SCAN, with Bader's analysis of the density", "program": "our DFT code", "known_error": "In our tests on over 100 crystals, our DFT code's and VASP's mean charges of an element differed by 0.01 e in the median, and by about 0.3 e at most, in perchlorates, where our DFT code's match a calculation with all the electrons."}, "notes": ["Sites are numbered by element in the order of the structure's list, and are given only where an element's atoms differ by 0.05 e or more.", "A Bader charge is not an oxidation state: in a salt it's usually smaller, and in an alloy it also counts how the atoms share the space.", "Our own script averages the atoms' charges, and gives any maximum of the density on a bond between two like atoms of a non-metal or metalloid to those atoms.", "Electrons between the atoms, as in an electride, count as an atom's unless the density has a maximum there.", "The values leave out spin–orbit coupling."], "structure": {"cell": {"a": 8.57, "c": 4.42}, "sites": [["Mg", "4f", 0.3698, 0.3698, 0], ["Mg", "8i", 0.026, 0.3157, 0], ["Pd", "4g", 0.3016, 0.6984, 0], ["Au", "2a", 0, 0, 0]], "relaxed_in": "r²SCAN", "starting_structure": "a calculated one from the Alexandria database"}, "values": {"mean_charges_e": {"Mg": 1.43, "Pd": -3.15, "Au": -2.26}, "charges_of_unlike_sites_e": {"Mg1": 1.52, "Mg2": 1.38}, "mean_basin_volumes_Å3": {"Mg": 7.5, "Pd": 42.4, "Au": 32.4}}, "ground_state": {"method": "r²SCAN", "program": "our DFT code", "energy_above_hull_meV_per_atom": 46, "magnetic_order": "none"}, "run_times": {"this_property": ["Our DFT code, r²SCAN single point with Bader charges (18 atoms, 256 k-points): 59 s on 4 vCPUs (Intel Xeon)."]}}